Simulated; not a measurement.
{"formula": "C2H5NaO6P2Zn", "space_group": "P2_1/c", "property": "point defect", "of": {"defect": "F on O's site", "site": ["O", "4e", 0.3802, 0.5425, 0.0753]}, "method": {"name": "HSE06 supercell at one k-point, with the atoms held where r²SCAN+rVV10 left them after a search in PBEsol, and corrected for its size", "program": "VASP 6.6.1, with our DFT code for the band gap and the permittivities, and pydefect 0.10.1 for the correction"}, "notes": ["The remaining notes are on the crystal's structure and ground state.", "The gap in r²SCAN+rVV10 is typically 20 to 30% too narrow, by our tests."], "caution": "Some of these results are doubtful; see the notes after them.", "structure": {"cell": {"a": 5.235, "b": 16.1, "c": 9.866, "beta": 120.79}, "sites": [["Na", "4e", 0.2431, 0.1501, 0.3197], ["Zn", "4e", 0.4801, 0.6882, 0.3931], ["H", "4e", 0.0944, 0.5623, 0.5933], ["H", "4e", 0.2216, 0.6097, 0.7775], ["H", "4e", 0.2348, 0.5122, 0.9753], ["H", "4e", 0.2665, 0.1233, 0.675], ["H", "4e", 0.3825, 0.093, 0.869], ["C", "4e", 0.2525, 0.6078, 0.6759], ["C", "4e", 0.4265, 0.0842, 0.7727], ["P", "4e", 0.1563, 0.7082, 0.5811], ["P", "4e", 0.3345, 0.5231, 0.2192], ["O", "4e", 0.0152, 0.5382, 0.1723], ["O", "4e", 0.1478, 0.2355, 0.9459], ["O", "4e", 0.1476, 0.7005, 0.4231], ["O", "4e", 0.3802, 0.5425, 0.0753], ["O", "4e", 0.3987, 0.7309, 0.19], ["O", "4e", 0.4336, 0.0756, 0.1447]], "relaxed_in": "r²SCAN+rVV10", "starting_structure": "a measured one from the Crystallography Open Database"}, "values": {"host_band_gap_eV": 6.58, "stable_charges": [1, -1], "transition_levels": [{"charges": "+1/-1", "above_valence_band_eV": 3.92, "below_conduction_band_eV": 2.66}]}, "ground_state": {"method": "r²SCAN+rVV10", "program": "our DFT code", "energy_above_hull_meV_per_atom": 30, "magnetic_order": "none"}, "notes_on_the_results": {"notes": ["Charges from +1 to −1 were calculated, in a supercell of 136 atoms whose images lie 9.9 Å apart. There, at one mean-value k-point, away from Γ, VASP relaxed 13 defect structures with PBEsol, and then, with r²SCAN+rVV10, the best at each charge that the defect held. A relaxation stops, often at its first step in the second functional, once it is predicted to gain under 4 meV more in the first or 8 meV in the second, and that gain is counted. One that runs out of steps may have up to 50 meV left. The size correction (after Kumagai and Oba) uses a static permittivity of 4.7 to 5.1 by axis. Of three sites it is on the one that is lowest at a charge of +1, by 0.30 and 0.55 eV in PBEsol. Its other charges were started only there, and on another site its levels may differ. Of the six sites that O has, only three were calculated.", "VASP then ran HSE06 on three of the defect's structures and on the perfect cell, with the atoms held. Those are the states that were stable in r²SCAN or might become so, and the hybrid hasn't tested any other charge. The valence-band top is the perfect cell's highest level, moved by r²SCAN's step from its k-point to the true top, and the gap of 6.6 eV is HSE06's by our DFT code.", "As the Fermi level rises through the gap, the defect's charge goes from +1 to −1. (+1/−1) lies 3.92 eV above the valence-band top and 2.66 eV below the conduction-band bottom. It takes more than one electron at once (negative U), and there the charge 0 lies 1.68 eV higher.", "Counting from the valence-band top, the study from r²SCAN+rVV10's energies, in the same gap, has (+1/−1) at 3.74 eV.", "At a charge of +1, it has 1 P at 1.62 Å and 1 H at 1.85 Å, where O had 1 H at 1.01 Å and 1 P at 1.59 Å, and one H atom has moved 0.8 Å away from the defect's site. At a charge of −1, it has 1 Zn at 1.98 Å, 1 H at 2.13 Å and 1 Na at 2.15 Å, where O had 1 H at 1.01 Å (of which 1 H is now 2.64 Å away), and lies 2.4 Å off the site, and one H atom has moved 0.9 Å towards the defect's site.", "At a charge of −1 it has moved so far that it is really an interstitial beside a vacancy. Only the nearest neighbours are listed, so longer bonds may be left out.", "HSE06 often makes so wide a gap too narrow, by a few tenths of an eV or, in the widest, by over 2 eV, so levels may lie further from one edge or both than is given, and one just inside the true gap may be missed."], "on_the_method": {"known_error": "Twenty donors' levels were 0.13 eV from measured ones on average, but the eight deeper than 0.1 eV were 0.3 off and the worst 1.2."}}, "run_times": {"this_property": ["Our DFT code, r²SCAN single point, 2 runs (68 atoms): 12 s (12 k-points) and 19 s (56 k-points) on 16 vCPUs (AMD EPYC).", "Our DFT code, r²SCAN single point with band energies, 4 runs (68 atoms): from 13 s (12 k-points, bands at 10 k-points) to 31 s (30 k-points, bands at 4 k-points) on 16 vCPUs, summing to 86 s.", "Our DFT code, HSE06 single point (68 atoms, 8 k-points): 3.2 min on 32 vCPUs (Intel Xeon).", "Our DFT code, r²SCAN DFPT Γ-point phonons, permittivity and Born charges with their ground state (68 atoms, 12 k-points, further k-points of its own for the field's response): 5.5 min on 16 vCPUs (Intel Xeon).", "pydefect, finite-size charge corrections, 15 runs: 2 to 5 s each on 4 vCPUs (AMD EPYC), summing to 48 s.", "Its runs, timed or not, include those on the perfect crystal, and the semilocal search for the defect's structures."]}}